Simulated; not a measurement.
{"subject": "Diffusion of one Ni adatom on graphene", "series": ["Adatoms on graphene, in which the adatom changes", "Ni adatoms on free-standing monolayers, in which the monolayer changes"], "substrate": "The cell has C₅₀ and one adatom, in 12.27 × 12.27 Å at 60°, and is 15.5 Å high. The sheet is free-standing, with no atom held, and its unstrained r²SCAN+rVV10 lattice constant is 2.455 Å. The clean slab was relaxed in each semilocal method, also from one random shake, which found nothing lower by over 0.02 eV.", "method": {"r²SCAN+rVV10": "Plane-wave PAW in the DFT code, with a cutoff of 510 eV (the middle of a smooth one), 4 × 4 k-points centred on Γ, Gaussian smearing of 0.05 eV extrapolated to zero, and a dipole correction. Spin is collinear, with a free moment. Each site and saddle is converged to 0.03 eV/Å on DFT's own forces, and each saddle's DFT curvature along its path is negative or nearly zero, unless a doubt says otherwise. Forces had an SCF tolerance of 1e-6 eV an atom, which is looser than the default. Each energy had the default, and the program's search for lower electronic states.", "rev-vdW-DF2": "Converged in the same way at its own lattice constant (+0.4%), with a cutoff of 420 eV. Its points began at r²SCAN+rVV10's, and it had no search of its own for other sites or paths.", "PBEsol": "Converged in the same way at its own lattice constant (+0.2%), with a cutoff of 420 eV. Its points began at r²SCAN+rVV10's, and it had no search of its own for other sites or paths.", "search": "The learned potential PET-OMat-S v1.0.0 and then PET-MAD-S v1.6.0, corrected to this case's 8 r²SCAN+rVV10 points, proposed the structures. From 4 unlike places it found 1 site and traced 1 path between sites. Exchange with the surface's atoms isn't covered. Every energy here is DFT's, but which sites a saddle joins, and the stability of each point in other directions, rest on that corrected potential.", "left_out": "The energies have no zero-point or thermal part, and no spin–orbit coupling. The cell is neutral, and the surface has no defects but those named."}, "known_errors": ["Against 87 measured barriers on flat faces, mostly of metals, r²SCAN+rVV10's median error is 26% (0.08 eV), more often too high than too low, which misses our mark of 20%. Between cases that share an adatom or a substrate and differ by over 0.1 eV, it has the right order in 169 of 186 pairs, with a mean error of 47% of the mean difference. The measurements have errors too, and those of different laboratories sometimes differ severalfold. Only 9 of them aren't on metals (Ge(001), Si(001), TiO2(110), graphene), and there the median error is 31% (0.09 eV), or 26% in PBEsol.", "Against 26 measured adsorption energies of metal atoms, nearly all on metals, r²SCAN+rVV10's median error is 26% (0.53 eV; always guessing the measured median gives 15%), and it binds too strongly in 21. That misses our mark of 10%.", "A harder search from other starts, begun on another potential, was made for 10 random cases of this sort. It changed 1 of 8 barriers by over 0.03 eV (+0.03 eV), and 1 more had a value in only one of the searches. Rearranged structures are only met by chance, and it met one over 0.1 eV below the usual search's lowest in none of those cases. In one its lowest site was 0.4 eV (15%) higher.", "In 5 random cases on sheets, a wider cell changed barriers by a mean of 0.01 eV (2% of their mean size) and at most 0.02 eV, and adsorption energies by a mean of 0.03 eV (1% of their mean size) and at most 0.08 eV. In 1 case the larger cell gave no barrier."], "meanings": "An adsorption energy is from the clean slab and the free atom, and is negative where the atom binds. A barrier for hopping is the highest saddle on the lowest route that was found from the adatom's lowest site to a copy of it, less that site's energy. A structure counts as rearranged, and not as a site, if an atom of the slab has left its place, or if the adatom lies over 2 Å below where it would touch the slab from above (by covalent radii).", "doubts": ["Some of these results are doubtful; see the notes after them."], "energies_eV": {"barrier for hopping, in the easiest direction": {"r²SCAN+rVV10": 0.256, "rev-vdW-DF2": 0.192, "PBEsol": 0.369}, "adsorption energy": {"r²SCAN+rVV10": -1.187, "rev-vdW-DF2": -1.551, "PBEsol": -2.093}}, "agreement_between_methods": ["The barrier for hopping spans 0.177 eV among these 3 methods, or 65% of their mean size.", "The adsorption energy spans 0.906 eV among these 3 methods, or 56% of their mean size.", "They agree on the sign of each energy that more than one of them gives."], "rates_per_second": {"about": "At 25, 100, 250 and 400 °C, for crossing one copy of that saddle from the site that its barrier counts from, by transition-state theory with no tunnelling or recrossing. Every method takes r²SCAN+rVV10's prefactors, which treat the adatom alone, on a held slab, as a quantum harmonic oscillator. The prefactors haven't been checked against measurements, and an error of 0.1 eV in a barrier changes a rate 49-fold at 25 °C and 5.6-fold at 400 °C.", "hopping, in the easiest direction": {"prefactor": "3.9e12, 3.9e12, 3.9e12, 3.9e12 (from vibrations of 3.3, 3.3 and 7.5 THz at the site, and 2.4 and 8.5 THz across the saddle)", "r²SCAN+rVV10": "1.8e8, 1.3e9, 1.3e10, 4.7e10", "rev-vdW-DF2": "2.2e9, 9.9e9, 5.5e10, 1.4e11", "PBEsol": "2.2e6, 4.0e7, 1.1e9, 6.7e9", "fastest_over_slowest": "9.8e2, 2.5e2, 51, 21"}}, "routes_in_r²SCAN+rVV10": {"barrier for hopping, in the easiest direction": "Routes of this height span the whole plane. On the corrected potential one of them has 1 move, of 2.5 Å, and advances by (2.5, 0.0) Å."}, "sites_and_saddles_in_r²SCAN+rVV10": {"lowest site": {"place": "a hexagon's centre", "nearest_neighbours_A": "4 C at 2.09, 2 C at 2.10", "height_over_the_clean_slab's_outermost_atom_A": 1.51, "most_displaced_atom_of_the_slab": "C, by 0.02 Å", "adatom's_Bader_charge_e": 0.49, "adatom's_Hirshfeld_moment_muB": 0.0, "change_in_the_work_function_eV": -0.57, "atoms_around_the_adatom_A": "Ni 0.00 0.00 0.00; C 0.00 -1.43 -1.53; C -1.24 -0.71 -1.53; C 1.24 -0.71 -1.53; C -1.24 0.72 -1.53; C 1.24 0.72 -1.53; C 0.00 1.44 -1.53; C 0.00 -2.85 -1.51; C -2.47 -1.42 -1.51; C 2.47 -1.42 -1.51; C -2.47 1.43 -1.51; C 2.47 1.43 -1.51; C 0.00 2.86 -1.51; C -1.23 -3.54 -1.51; C 1.23 -3.54 -1.51; C -2.46 -2.83 -1.51; C 2.46 -2.83 -1.51; C -3.69 -0.71 -1.51; C 3.69 -0.71 -1.51; C -3.69 0.71 -1.51; C 3.69 0.71 -1.51; C -2.46 2.84 -1.51; C -1.23 3.55 -1.51; C 2.46 2.84 -1.51; C 1.23 3.55 -1.51"}, "saddle of the hop": {"energy_over_the_lowest_site_eV": 0.256, "place": "a bond's middle", "nearest_neighbours_A": "1 C at 1.91, 1 C at 1.92", "height_over_the_clean_slab's_outermost_atom_A": 1.85, "most_displaced_atom_of_the_slab": "C, by 0.08 Å", "adatom's_Bader_charge_e": 0.37, "adatom's_Hirshfeld_moment_muB": 0.0, "change_in_the_work_function_eV": -0.67, "adatom's_rough_share_of_the_motion_along_the_path": 0.97, "atoms_around_the_adatom_A": "Ni 0.00 0.00 0.00; C 0.07 -0.72 -1.77; C 0.07 0.73 -1.77; C -1.18 -1.42 -1.81; C -1.18 1.43 -1.81; C 1.31 -1.42 -1.81; C 1.31 1.43 -1.81; C -2.40 -0.71 -1.85; C -2.40 0.72 -1.85; C 2.53 -0.71 -1.85; C 2.53 0.72 -1.85; C -1.17 -2.84 -1.83; C -1.17 2.85 -1.83; C 1.30 -2.84 -1.83; C 1.30 2.84 -1.83; C 0.06 -3.54 -1.83; C 0.06 3.55 -1.83"}}, "clean_surface": {"work_function_eV": {"r²SCAN+rVV10": 4.27, "rev-vdW-DF2": 4.4, "PBEsol": 4.31}}, "free_atom": {"moment_muB": {"r²SCAN+rVV10": 2.0, "rev-vdW-DF2": 2.0, "PBEsol": 2.0}}, "notes_on_the_results": {"doubts": ["For the free atom, the program warned in rev-vdW-DF2 of unfinished search."]}, "run_times": ["r²SCAN+rVV10 scan of a sheet's lattice constant in the DFT code (2 atoms): 6 s on 8 vCPUs (AMD EPYC).", "r²SCAN+rVV10 relaxation of a clean slab (50 atoms): 67 s on 16 vCPUs (AMD EPYC).", "search for sites and paths on the learned potential PET-OMat-S v1.0.0 (51 atoms): 61 s on 8 vCPUs (AMD EPYC).", "r²SCAN+rVV10 single points that steer the search in the DFT code, 2 runs (51 atoms): 107 to 381 s each on 16 vCPUs (AMD EPYC, Intel Xeon).", "search for sites and paths on the learned potential PET-MAD-S v1.6.0, corrected to the DFT points so far, 2 runs (51 atoms): 150 to 152 s each on 8 vCPUs (AMD EPYC).", "r²SCAN+rVV10 points that settle a minimum, and its search for lower states, in the DFT code (51 atoms): 197 s on 16 vCPUs (Intel Xeon).", "r²SCAN+rVV10 points that settle a saddle, and its search for lower states, in the DFT code (51 atoms): 215 s on 16 vCPUs (AMD EPYC).", "r²SCAN+rVV10 single point of a clean slab, with the search for lower states, in the DFT code (50 atoms): 67 s on 16 vCPUs (AMD EPYC).", "r²SCAN+rVV10 states of a free atom in the DFT code (1 atoms): 150 s on 8 vCPUs (AMD EPYC).", "r²SCAN+rVV10 single points for the adatom's vibrations in the DFT code, 2 runs (51 atoms): 170 to 189 s each on 16 vCPUs (AMD EPYC 9755).", "rev-vdW-DF2 scan of a sheet's lattice constant in the DFT code (2 atoms): 8 s on 8 vCPUs (AMD EPYC).", "rev-vdW-DF2 relaxation of a clean slab, 2 runs (50 atoms): 6 to 47 s each on 16 vCPUs (AMD EPYC).", "rev-vdW-DF2 single point of a clean slab, with the search for lower states, in the DFT code (50 atoms): 43 s on 16 vCPUs (AMD EPYC).", "rev-vdW-DF2 states of a free atom in the DFT code (1 atoms): 288 s on 8 vCPUs (AMD EPYC).", "rev-vdW-DF2 points that settle a minimum, and its search for lower states, in the DFT code (51 atoms): 173 s on 16 vCPUs (Intel Xeon).", "rev-vdW-DF2 points that settle a saddle, and its search for lower states, in the DFT code (51 atoms): 324 s on 16 vCPUs (AMD EPYC 9755).", "PBEsol scan of a sheet's lattice constant in the DFT code (2 atoms): 5 s on 8 vCPUs (AMD EPYC).", "PBEsol relaxation of a clean slab, 2 runs (50 atoms): 5 to 38 s each on 16 vCPUs (AMD EPYC).", "PBEsol single point of a clean slab, with the search for lower states, in the DFT code (50 atoms): 46 s on 16 vCPUs (AMD EPYC).", "PBEsol states of a free atom in the DFT code (1 atoms): 58 s on 8 vCPUs (AMD EPYC).", "PBEsol points that settle a minimum, and its search for lower states, in the DFT code (51 atoms): 194 s on 16 vCPUs (Intel Xeon).", "PBEsol points that settle a saddle, and its search for lower states, in the DFT code (51 atoms): 208 s on 16 vCPUs (Intel Xeon 6975P-C)."]}